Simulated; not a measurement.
{"formula": "Ca2PdSi", "space_group": "Amm2", "property": "band gap", "method": {"name": "HSE06, without phonons or spin–orbit coupling", "program": "dft", "known_error": "In our tests HSE06 closed several narrow gaps, of up to 0.3 eV, and an optical one of 0.75 eV. A zero can also be false where the real crystal has a lower symmetry."}, "structure": {"cell": {"a": 4.338, "b": 4.575, "c": 9.992}, "sites": [["Ca", "2a", 0, 0, 0], ["Ca", "2b", 0.5, 0, 0.2899], ["Pd", "2a", 0, 0, 0.696], ["Si", "2b", 0.5, 0, 0.5969]], "relaxed_in": "r²SCAN", "starting_structure": "a calculated one from the Alexandria database"}, "values": {"band_gap_eV": 0.0}, "ground_state": {"method": "r²SCAN", "program": "dft", "energy_above_hull_meV_per_atom": 67, "band_gap_eV": 0.0, "magnetic_order": "none"}, "notes_on_the_results": {"notes": ["The remaining notes are on the crystal's structure and ground state.", "Another structure of this formula, one from Alexandria in space group P2_1/m, lies 15 meV per atom below the crystal."]}, "run_times": {"this_property": ["HSE06 single point with band energies (4 atoms, 162 k-points, bands at 13 k-points): 20 s on 16 vCPUs (Intel Xeon)."]}}